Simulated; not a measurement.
{"formula": "Ba2GaAsTe5", "space_group": "Cmc2_1", "property": "refractive index and optical absorption", "method": {"name": "r²SCAN+rVV10 by independent particles, moved to HSE06's gap, without excitons, local fields, phonons or spin–orbit coupling", "program": "dft", "known_error": "In our tests on 54 crystals with direct gaps over 1.2 eV, it missed the refractive index measured below the gap by 3% on average, while Abbe numbers were about a quarter too high, and absorption near the edge was often only half the measured."}, "notes": ["The onsets share the error of HSE06's gap. In our tests on 150 semiconductors to which it gave 1 to 4 eV, HSE06 missed the measured gap by 0.3 eV on average, and was up to about 1 eV too narrow in ionic ones.", "The remaining notes are on the crystal's structure and ground state.", "Without spin–orbit coupling, a narrow gap in r²SCAN+rVV10 of a compound of Sb, Te, Hg or Tl can be too wide as well as too narrow."], "caution": "Some of these results are doubtful; see the notes after them.", "structure": {"cell": {"a": 4.42, "b": 20.25, "c": 13.704}, "sites": [["Ba", "4a", 0, 0.1122, 0], ["Ba", "4a", 0, 0.1303, 0.3834], ["Ga", "4a", 0, 0.4325, 0.2433], ["As", "4a", 0, 0.2169, 0.6654], ["Te", "4a", 0, 0.0493, 0.6345], ["Te", "4a", 0, 0.2809, 0.0311], ["Te", "4a", 0, 0.3096, 0.3131], ["Te", "4a", 0, 0.3475, 0.6898], ["Te", "4a", 0, 0.5014, 0.4031]], "relaxed_in": "r²SCAN+rVV10", "starting_structure": "a calculated one from the Alexandria database"}, "values": {"refractive_index_at_long_wavelengths": 3.21, "electronic_permittivity": 10.3, "refractive_index_at_589_nm": 4.14, "refractive_index_at_589_nm_by_polarisation": {"along a": 4.75, "along b": 3.41, "along c": 4.18}, "birefringence_at_long_wavelengths": 0.472, "birefringence_at_589_nm": 1.34, "abbe_number": null, "onset_of_direct_absorption_at_1_per_μm_eV": 1.53, "onset_above_band_gap_eV": 0.27, "onset_of_direct_absorption_at_10_per_μm_eV": 2.15, "direct_absorption_at_589_nm_per_μm": 9.3, "efficiency_of_an_ideal_solar_cell_0.5_μm_thick_by_direct_absorption_percent": 24.6}, "ground_state": {"method": "r²SCAN+rVV10", "program": "dft", "energy_above_hull_meV_per_atom": 42, "magnetic_order": "none"}, "notes_on_the_results": {"notes": ["Every transition is moved up by 0.38 eV, which makes the least direct gap 1.46 eV, as in HSE06. The band gap in HSE06 is 1.26 eV, and without phonons nothing is absorbed between the two.", "The transition across r²SCAN+rVV10's least direct gap, at Γ, is allowed: its Kane energy 2|p|²/m is 2.32 eV, as a mean over polarisations (2.6 along a, 0.00 along b and 4.4 along c). That is summed over the 2 transitions within about 0.03 eV of the lowest.", "The polarisations' onsets lie close together: their spread, from where one reaches 1 per μm to where all do, is 0.06 eV.", "Up to 8 eV, the mean ε₂, smoothed by 0.1 eV, has peaks of 15 at 2.9 eV and 9.1 at 5.3 eV.", "Light of 589 nm lies above the direct gap, so the index there is the real part of a complex one, which we haven't tested and which can change fast with the wavelength. The mean index rises by 0.0809 from 656 to 486 nm, for an Abbe number of 39.0, which doesn't count, since the crystal absorbs at or near those wavelengths.", "Sunlight (AM1.5G) offers 37.0 mA/cm² above the band gap of 1.26 eV, of which a film 500 nm thick on a mirror, with no reflection at its front, absorbs 27.8 by direct transitions. With only the radiative loss of a perfect absorber with that gap, a film's efficiency would be 24.6%.", "Spin–orbit coupling, which is left out, narrows the least direct gap by 0.26 eV, and may move the onsets by as much. The absorption at 589 nm could then be much stronger.", "The remaining notes are on the crystal's structure and ground state.", "The crystal lies 42 meV per atom above another structure of this formula, one built by analogy with a form of Ba₂GaAsSe₅, in space group Pnma."]}, "run_times": {"this_property": ["HSE06 single point with band energies (18 atoms, 24 k-points, bands at 6 k-points): 87 s on 32 vCPUs (Intel Xeon).", "r²SCAN+rVV10 single point with independent-particle optics (18 atoms, 81 k-points, 253 bands, k·p interpolation between the k-points): 1.7 min on 16 vCPUs (Intel Xeon).", "r²SCAN+rVV10 single point with independent-particle optics (18 atoms, 81 k-points, 1 k-point for the optics, 50 empty bands): 74 s on 16 vCPUs (Intel Xeon).", "Together these used 93 vCPU-minutes."]}}